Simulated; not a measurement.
{"formula": "Cd4ZnS5", "space_group": "R3m", "property": "vacancy", "of": {"defect": "S vacancy", "site": ["S", "3a", 0, 0, 0.8449], "charge": 0}, "method": {"name": "r²SCAN supercell, relaxed in a fixed cell", "program": "dft", "known_error": "In 25 pure metals the vacancy's energy was 0.3 eV from the measured one on average and up to 1.1 eV off, and five vacancies other than O's in compounds with a gap were 0.2 to 1.1 eV too low; no alloy or metallic compound was checked, and of magnetic compounds only two oxides, whose O vacancies were 0.3 and 0.9 eV too high."}, "notes": ["It is in a supercell of 70 atoms that repeats every 10.8 Å.", "In the compound the chemical potential of S is at most its element's, and wherever it is lower, the vacancy costs less by as much.", "Only the neutral defect was calculated, though in a crystal with a gap a charged one may cost less.", "An element's sites are numbered in the order in which the structure lists them.", "The remaining notes are on the crystal's structure and ground state.", "The gap in r²SCAN is typically 20 to 30% too narrow, by our tests."], "structure": {"cell": {"a": 4.078, "c": 50.371}, "sites": [["Cd", "3a", 0, 0, 0], ["Cd", "3a", 0, 0, 0.1963], ["Cd", "3a", 0, 0, 0.4019], ["Cd", "3a", 0, 0, 0.5981], ["Zn", "3a", 0, 0, 0.7988], ["S", "3a", 0, 0, 0.0503], ["S", "3a", 0, 0, 0.2465], ["S", "3a", 0, 0, 0.4524], ["S", "3a", 0, 0, 0.6484], ["S", "3a", 0, 0, 0.8449]], "relaxed_in": "r²SCAN", "starting_structure": "a calculated one from the Alexandria database"}, "values": {"formation_energy_with_its_atom_put_in_its_element_eV": 2.78, "the_same_with_no_atom_moved_eV": 3.81, "element_as": "orthorhombic S₈ (space group Fddd)", "change_of_net_moment_muB": 0.0}, "ground_state": {"method": "r²SCAN", "program": "dft", "energy_above_hull_meV_per_atom": 24, "magnetic_order": "none"}, "notes_on_the_results": {"notes": ["Of the sites that DFT relaxed, the cheapest is S5.", "Relaxing moves the nearest atoms: 1 Zn by 0.38 Å outwards; 3 Cd by 0.57 Å inwards. The distances that shorten by 0.4 Å or more, to under 3.6 Å, are 3 Cd–Cd from 4.08 to 3.07 Å.", "The crystal's gap in r²SCAN is 1.62 eV, and the vacancy leaves no level deep in it, and no free electrons or holes. Its filled levels lie in the valence band or near it, so any electrons that it frees lie that low, which doesn't rule out a deep donor.", "A learned potential (PET-OMat) gave DFT its first guesses, and found no other low minimum by pushing the atoms around this vacancy. From the undistorted crystal, DFT reached the same energy. Also relaxed: S4, 0.03 eV higher (its largest move is Cd's 0.50 Å and its shortest new contact is Cd–Cd at 3.29 Å); S2, 0.04 eV higher (its largest move is Cd's 0.50 Å and its shortest new contact is Cd–Cd at 3.27 Å); S1, 0.05 eV higher (its largest move is Cd's 0.48 Å and its shortest new contact is Cd–Cd at 3.31 Å); S3, 0.53 eV higher."]}, "run_times": {"this_property": ["The learned potential PET-OMat, relaxations of a supercell with a vacancy (69 atoms, 5 defect positions): 1.7 min on 16 vCPUs (AMD EPYC).", "r²SCAN relaxation in a fixed cell, 15 runs (4 k-points): from 28 s (70 atoms, 4 steps) to 77 s (69 atoms, 13 steps) on 16 vCPUs (AMD EPYC), summing to 10 min.", "r²SCAN single point, 37 runs (69 atoms): from 10 s (4 k-points) to 46 s (12 k-points) on 16 vCPUs (AMD EPYC), summing to 20 min.", "r²SCAN single point, 2 runs (10 atoms): 13 s (28 k-points) and 28 s (84 k-points) on 4 vCPUs (AMD EPYC).", "Together these used 8.5 vCPU-hours.", "Its runs, timed or not, include those on the perfect crystal, but not any shared ones behind its element's energy."]}}